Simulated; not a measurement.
{"formula": "Co3TeO8", "space_group": "P6_3mc", "property": "magnetic ground state among collinear orders", "method": {"name": "r²SCAN+U (U = 2.3 eV on Co)", "program": "dft", "known_error": "On oxides and halides with a U in our tests, it told rightly whether a magnet has a net moment or is an antiferromagnet in 158 of 184, missed measured ordered moments by 0.3 μB on average, and gave an order to 10 of 11 that really have none. Its competing phases and elements may have used any of our builds. Put on one zero, their energies agreed within 0.13 meV per atom in nine of ten, but about one magnetic run in fifty ended in another state."}, "notes": ["The moments are spins alone, and a site's is that within a sphere whose radius is about 0.4 of its atom's shortest bond.", "A label such as O1 counts that element's sites, in the structure's order.", "The values with spin–orbit coupling rest on a further run, with no atom moved and the spins started along c. All the others leave it out."], "caution": "Some of these results are doubtful; see the notes after them.", "structure": {"cell": {"a": 5.641, "c": 8.897}, "sites": [["Co", "6c", 0.1702, 0.8298, 0], ["Te", "2b", "1/3", "2/3", 0.2766], ["O", "2a", 0, 0, 0.0889], ["O", "2b", "1/3", "2/3", 0.896], ["O", "6c", 0.1628, 0.8372, 0.3804], ["O", "6c", 0.4833, 0.5167, 0.1238]], "relaxed_in": "r²SCAN+U (U = 2.3 eV on Co)", "starting_structure": "a calculated one from the Alexandria database"}, "values": {"magnetic_order": "ferromagnetic", "kind_of_order_is_decided_in_this_method": false, "net_moment_μB_per_formula_unit": 1.0, "magnetisation_T": 0.095, "site_moments_μB": {"Co": 0.16, "O1": 0.37, "O2": 0.05}, "with_spin_orbit": {"sizes_of_spin_moments_μB": {"Co": 0.16, "O": {"from": 0.0, "to": 0.37}}, "net_spin_moment_μB_per_formula_unit": 1.0}, "without_it_on_the_same_k_points": {"sizes_of_spin_moments_μB": {"Co": 0.16, "O": {"from": 0.0, "to": 0.37}}, "net_spin_moment_μB_per_formula_unit": 1.0}, "list_of_orders": [{"order": "parallel spins", "energy_meV_per_magnetic_atom": 0}, {"order": "spins opposed in half of the O1–O1 pairs at 4.45 Å and none at 5.64 Å", "energy_meV_per_magnetic_atom": 0.9}, {"order": "spins opposed in all of the O1–O1 pairs at 4.45 Å and none at 5.64 Å", "energy_meV_per_magnetic_atom": 1.7}, {"order": "spins opposed in none of the O1–O1 pairs at 4.45 Å and 1/3 at 5.64 Å", "energy_meV_per_magnetic_atom": 8.6}]}, "ground_state": {"method": "r²SCAN+U", "program": "dft", "energy_above_hull_meV_per_atom": 88}, "notes_on_the_results": {"notes": ["By their coarse meshes of k-points, the list's energies can be several meV off.", "Learned potentials relaxed some other structures of this formula and put them higher, and DFT didn't calculate them, so one may still be lower.", "The magnetic order is undecided, since the lowest states are too close to rank with confidence. One of them has opposed spins and no net moment, and the values are for another.", "This is the lowest state found from 13 collinear starts. The list's distances and energies, per magnetic atom, are from rougher runs with fewer k-points, on the structure relaxed from parallel spins. With the full k-points, and relaxed only where that promised a gain, the best other state of short period (spins opposed in all of the pairs at 4.45 Å and none at 5.64 Å) lies 1.7 meV per magnetic atom higher. An order that turns over less often, as with two layers up and two down, or unevenly, as with one spin in four, lies closer to parallel spins, at +0.9 meV per magnetic atom with the full k-points, but isn't counted as the best other state. In the rougher runs, an opposed order at +1.7 meV per magnetic atom has a gap in r²SCAN+U that is 0.05 eV wider than parallel spins'. The list leaves out further states, from +17.3 up. The atoms that count as magnetic here are 1/8 of the O.", "A run that starts from free atoms' orbitals, with high parallel spins, ends instead in a metal with moments of 2.8 μB. That lies 263 meV per atom above the lowest state that a search of the orbitals finds, with both on a starting guess that a learned potential had relaxed and DFT hadn't.", "Where the moments lie on non-metals, the gap in r²SCAN+U can be far narrower than a hybrid functional's."]}}